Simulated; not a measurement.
{"formula": "Sn4SbAs5", "space_group": "I4/mmm", "property": "electric field gradients and quadrupole couplings", "method": {"name": "r²SCAN", "program": "dft", "known_error": "In our tests on 74 crystals, 83 quadrupole couplings of various elements lay typically 10% from the measured ones, and within 25% four times in five, though small ones can be far off."}, "notes": ["Spin–orbit coupling is left out, which can move the gradients at and beside Sn and Sb. In our tests it moved some heavy elements' by next to nothing, and Bi's in Bi₂Se₃ by over half."], "caution": "Some of these results are doubtful; see the notes after them.", "values": {"sites": null}, "structure": {"cell": {"a": 4.08, "c": 28.746}, "sites": [["Sn", "4e", 0, 0, 0.2003], ["Sn", "4e", 0, 0, 0.3999], ["Sb", "2a", 0, 0, 0], ["As", "2b", 0, 0, 0.5], ["As", "4e", 0, 0, 0.1001], ["As", "4e", 0, 0, 0.2999]], "relaxed_in": "r²SCAN", "starting_structure": "a calculated one from the Alexandria database"}, "ground_state": {"method": "r²SCAN", "program": "dft", "energy_above_hull_meV_per_atom": 43, "magnetic_order": "none"}, "notes_on_the_results": {"notes": ["The gradients are for atoms at rest. Vzz is the tensor's principal value of largest size, in 10²¹ V/m², and η its asymmetry. C_Q is the size of eQVzz/h, for ⁷⁵As, which has spin 3/2 and Q = +311 mb (Stone, IAEA, INDC(NDS)-0833, 2021). A site's number counts its element's sites in the structure's order. None is given as a value, since a gradient at As didn't settle.", "At As1, Vzz = −6.15 along c (towards a neighbouring Sn) and η = 0, so ⁷⁵As has C_Q = 46.3 MHz and its NQR line at 23.1 MHz.", "At As2, Vzz = +2.60 along c (along its bonds to Sb and Sn) and η = 0, so ⁷⁵As has C_Q = 19.6 MHz and its NQR line at 9.79 MHz. A coarser mesh of k-points changes it by 7%.", "The gradient at As3 didn't settle, since its Vzz of about +0.20 changes by 0.28 on a coarser mesh of k-points.", "By Löwdin's projections, As1's p orbital along the axis of Vzz holds 1.22 electrons, and the two across it 1.15 each on average; As2's p orbital along the axis of Vzz holds 1.17 electrons, and the two across it 1.21 each on average. These counts move charge from anions to cations, so they compare only between sites with like neighbours, and to about 0.03 electron. In our tests an imbalance of under 0.2 electron followed the gradient poorly.", "Vzz at other sites: Sn1 −0.80, Sn2 −0.37, Sb +3.41. Vzz at Sn1 is unsure, since it changes much with the k-points.", "At another element's site that isn't called unsure, a coarser mesh of k-points may change the gradient by up to a quarter, or by 0.04 × 10²¹ V/m² where it is small."]}, "run_times": {"this_property": ["r²SCAN single point with electric field gradients, 2 runs (10 atoms): 12 s (1,024 k-points) and 14 s (1,600 k-points) on 16 vCPUs (AMD EPYC).", "r²SCAN single point (10 atoms, 400 k-points): 24 s on 4 vCPUs (AMD EPYC).", "Together these used 8.5 vCPU-minutes."]}}